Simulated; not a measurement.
{"formula": "Ag2NiCr2S6", "space_group": "C2/m", "property": "surface energy and band edges", "of": {"face": "(1 0 0)", "termination": "S, with 2 S at 0.15 Å beneath it as cut"}, "method": {"name": "r²SCAN on a slab, with HSE06 for the band edges that are marked so", "program": "dft", "known_error": "Magnets with a gap are untested, and on ten faces of other crystals ionisation energies were on average 0.8 eV too low in r²SCAN and 0.4 eV off in HSE06, and up to 1.7 and 1.1 too low."}, "notes": ["The slab was started in the crystal's magnetic order, and no other was tried at the face.", "The band edges are the crystal's own, and leave out the face's states in the gap.", "The moments are sizes, for each element's outermost atoms, however deep those lie. Each is within a sphere whose radius is about 0.4 of its atom's shortest bond, so a change in that bond at the face changes the value by that alone.", "The cut breaks 5.5 Cr–S (2.38 Å) and 2.8 Ni–S (2.30 Å) bonds per nm², for the two new faces together.", "The slab's atoms weren't shaken in DFT, so any distortion that orders the orbitals at the face may have been missed. In our tests with a U on six faces whose ions have a choice of orbitals, shaking lowered two surface energies, by 12 and 23%.", "The slab is bare and stoichiometric. A learned potential (PET-OMat) chose its cut and starting positions, from which r²SCAN relaxed it, with its middle held. A reconstruction may have been missed.", "The remaining notes are on the crystal's structure and ground state.", "r²SCAN can choose the wrong magnetic order, or give one to a crystal that really has none."], "caution": "The crystal's structure or ground state is in some doubt; see the notes after the results.", "structure": {"cell": {"a": 5.995, "b": 10.191, "c": 7.076, "beta": 95.77}, "sites": [["Ag", "4g", 0, 0.1499, 0], ["Ni", "2c", 0, 0, 0.5], ["Cr", "4h", 0, 0.3432, 0.5], ["S", "4i", 0.3356, 0, 0.6894], ["S", "8j", 0.1386, 0.1619, 0.3258]], "relaxed_in": "r²SCAN", "starting_structure": "a calculated one from the Alexandria database", "slab": {"atoms": 132, "thickness_A": 17.9, "surface_cell": {"a": 10.19, "b": 14.15, "gamma": 90.0}}}, "values": {"surface_energy_J_per_m2": 0.6, "ionisation_energy_eV": 6.09, "electron_affinity_eV": 5.52, "ionisation_energy_hse06_eV": 6.36, "electron_affinity_hse06_eV": 5.23, "gap_at_face_eV": 0.44, "filled_surface_states_above_valence_top_eV": 0.14, "tensile_surface_stress_averaged_over_directions_N_per_m": 0.3, "outer_atoms_move_out_from_slab_middle_A": {"S": 0.07}, "moment_within_spheres_of_topmost_atoms_μB": {"Cr": 2.48}, "their_moment_within_spheres_in_the_crystal_μB": {"Cr": 2.61}}, "ground_state": {"method": "r²SCAN", "program": "dft", "energy_above_hull_meV_per_atom": 65, "magnetic_order": "antiferromagnetic"}, "notes_on_the_results": {"notes": ["The remaining notes are on the crystal's structure and ground state.", "Without a U, the gap in r²SCAN of a compound with moments on an open d shell can be several times too narrow."]}, "run_times": {"this_property": ["The learned potential PET-OMat, first guess at the structure, which DFT may not use (22 atoms): 9 s on 4 vCPUs (AMD EPYC).", "The learned potential PET-OMat, screening and relaxations of candidate slabs, 4 runs: from 71 s (at most 96 atoms, 1 face) to 8.7 min (at most 96 atoms, 12 faces) on 16 vCPUs (AMD EPYC), summing to 17 min.", "r²SCAN relaxation in a fixed cell, 8 runs (spin-polarised, cell with vacuum): from 4.4 min (88 atoms, 6 k-points, 7 steps) to 16 min (66 atoms, 9 k-points, 21 steps) on 16 vCPUs (Intel Xeon), summing to 74 min.", "r²SCAN single point, 17 runs (spin-polarised): from 27 s (22 atoms, 72 k-points) to 31 min (88 atoms, 42 k-points, cell with vacuum) on 16 vCPUs (Intel Xeon), summing to 99 min.", "r²SCAN single point with band energies, 4 runs (spin-polarised): from 15 s (22 atoms, 45 k-points, bands at 1 k-point) to 14 min (88 atoms, 12 k-points, bands at 17 k-points, cell with vacuum) on 16 vCPUs (Intel Xeon), summing to 40 min.", "r²SCAN single point with band energies (22 atoms, 24 k-points, bands at 1 k-point, spin-polarised): 45 s on 4 vCPUs (Intel Xeon).", "HSE06 single point with band energies (22 atoms, 24 k-points, bands at 3 k-points, spin-polarised): 1.7 min on 16 vCPUs (Intel Xeon).", "HSE06 single point (88 atoms, 4 k-points, spin-polarised, cell with vacuum): 15 min on 32 vCPUs (Intel Xeon).", "HSE06 single point, 2 runs (66 atoms, 4 k-points, spin-polarised, cell with vacuum): 13 to 15 min each on 16 vCPUs (Intel Xeon).", "Together these used 77 vCPU-hours.", "These runs were for 4 cuts of its faces together."]}}